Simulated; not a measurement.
{"formula": "NiRhO2", "space_group": "R-3m", "property": "relaxed structure and formation energy", "method": {"name": "r²SCAN+U (U = 2.4 eV on Ni)", "program": "dft", "known_error": "On oxides and halides with a U in our tests, it missed measured formation enthalpies by 0.03 eV per atom and volumes by 1% on average. Its competing phases and elements may have used one too. Put on one zero, their energies agreed within 0.13 meV per atom in nine of ten, but about one magnetic run in fifty ended in another state."}, "notes": ["A learned potential took the relaxation's first steps, and DFT finished it. No distortion of lower symmetry was looked for, except any that an order of spins or orbitals brings, so the crystal may be unstable against one.", "The hull is built from a list of measured and predicted phases of these elements, in the same method. Most of those were relaxed by a learned potential and then loosely by DFT, which in a few left the potential's cell as it was.", "The energies of the metals with a U, and of O₂, F₂ and Cl₂, each have a shift that is fitted to measured formation enthalpies.", "The states at the Fermi level are averaged over about 0.1 eV.", "The formation energy is relative to Ni's fitted energy, fcc Rh and O₂'s fitted energy.", "Our list of phases has no other structure of this formula, so none was compared.", "The calculation leaves out spin–orbit coupling, which is strong on Rh, and can change or remove the moments, and with them the order and any gap.", "r²SCAN+U can choose the wrong magnetic order, or give one to a crystal that really has none."], "caution": "Some of these results are doubtful; see the notes after them.", "structure": {"cell": {"a": 2.883, "c": 17.864}, "sites": [["Ni", "3a", 0, 0, 0], ["Rh", "3b", 0, 0, 0.5], ["O", "6c", 0, 0, 0.3935]], "relaxed_in": "r²SCAN+U (U = 2.4 eV on Ni)", "before_relaxation": {"source": "a calculated one from the Alexandria database", "space_group": "R-3m", "cell": {"a": 2.863, "c": 18.095}, "sites": [["Ni", "3a", 0, 0, 0], ["Rh", "3b", 0, 0, 0.5], ["O", "6c", 0, 0, 0.394]]}}, "values": {"formation_energy_eV_per_atom": -0.892, "energy_above_hull_meV_per_atom": 135, "band_gap_eV": 0.0, "states_at_fermi_level_per_eV_per_atom": 0.38, "unenhanced_sommerfeld_coefficient_mJ_per_K2_per_mol_of_atoms": 0.9, "density_g_per_cm3": 7.5, "volume_Å3_per_atom": 10.72, "magnetic_order": "ferrimagnetic", "kind_of_order_is_decided_in_this_method": true, "net_moment_μB_per_formula_unit": 0.23, "dimensions_of_bonding": 3, "is_polar": false, "nearest_neighbours_Å": {"Rh–O": 1.9, "Ni–O": 1.98}, "neighbours": {"Ni": "6 O at 1.98 Å [NiO₆ octahedron, angles 87 to 93°]", "Rh": "2 O at 1.90 Å (180° apart) and 6 Rh at 2.88 Å", "O": "1 Rh at 1.90 Å and 3 Ni at 1.98 Å"}, "shortest_distances_of_other_pairs_Å": {"Ni–Ni": 2.88, "Ni–Rh": 3.41}, "lowest_mixture_of_other_formulas": [{"formula": "NiO", "space_group": "Fm-3m", "share_of_atoms": 0.5, "formation_energy_eV_per_atom": -1.234, "structure_is_from": "the Materials Project"}, {"formula": "Rh2O3", "space_group": "Pbcn", "share_of_atoms": 0.417, "formation_energy_eV_per_atom": -0.983, "structure_is_from": "the Materials Project"}, {"formula": "Rh", "share_of_atoms": 0.083}], "energy_above_that_mixture_meV_per_atom": 135}, "notes_on_the_results": {"notes": ["Through its 6 O, Ni shares edges with 6 Ni. That count leaves out Rh.", "The relaxed crystal is itself among the listed phases, one from Alexandria.", "Occupations of the d shells' natural orbitals, out of 1 for each spin, with U = 2.4 eV on Ni: Ni, majority 1.00, 0.99 × 2, 0.93 × 2 and minority 1.00 × 2, 0.99, 0.21 × 2.", "The electrons with a U may settle in several states, and this is the lowest that a search found in this cell.", "The crystal comes out as a metal with its U, which suits insulators: a U favours moments, and an order of charges or orbitals that would open a gap can be missed."]}, "run_times": {"relaxation_and_ground_state": ["The learned potential PET-OMat, first guess at the structure, which DFT may not use (4 atoms): 7 s on 4 vCPUs (Intel Xeon).", "r²SCAN+U single point, 2 runs (spin-polarised): 13 s (4 atoms, 256 k-points) and 48 s (16 atoms, 196 k-points, light settings) on 4 vCPUs (AMD EPYC).", "r²SCAN+U single point (16 atoms, 200 k-points, spin-polarised, light settings): 23 s on 16 vCPUs (AMD EPYC).", "r²SCAN+U search for the lowest filling of the orbitals, 2 runs (4 atoms, 50 k-points, spin-polarised, light settings): 4 to 6 s each on 4 vCPUs (AMD EPYC).", "r²SCAN+U single point, 12 runs: from 6 s (4 atoms, 196 k-points, spin-polarised, light settings) to 21 s (8 atoms, 392 k-points, spin-polarised, light settings) on 4 vCPUs (AMD EPYC), summing to 2.3 min.", "r²SCAN+U single point, 2 runs (16 atoms, spin-polarised, light settings): 12 s (196 k-points) and 15 s (200 k-points) on 16 vCPUs (AMD EPYC).", "r²SCAN+U relaxation, 3 runs (4 atoms, 5 steps): from 11 s (1,323 k-points, spin-polarised) to 26 s (6,125 k-points, spin-polarised) on 16 vCPUs (AMD EPYC), summing to 55 s.", "r²SCAN+U relaxation (4 atoms, 1,323 k-points, 6 steps): 18 s on 4 vCPUs (AMD EPYC).", "r²SCAN+U single point with band energies (4 atoms, 6,125 k-points, bands at 582 k-points, spin-polarised): 16 s on 16 vCPUs (AMD EPYC).", "Together these used 48 vCPU-minutes."]}}